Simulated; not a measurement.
{"formula": "Ba3SrMo4O16", "space_group": "P1", "property": "infrared spectrum", "method": {"name": "r²SCAN, from the harmonic vibrations at Γ and the Born charges", "program": "dft", "known_error": "In our tests of r²SCAN on 200 measured infrared and Raman lines of 41 crystals, half of the frequencies were within 1.6% and nine in ten within 7%, soft ones worst, but no intensity was compared with a measurement."}, "notes": ["By symmetry, the optical modes are 69A, seen in both Raman and infrared spectra.", "Only a few kinds of bond are examined in naming a mode's motion, so it may also stretch others.", "The lines are at their harmonic, transverse frequencies. Stability away from Γ wasn't calculated. Intensities are areas, averaged over directions and for a mole of the formula as it's written. A relative one has the largest as 100. Only the main shares of the kinetic energy are given.", "The remaining notes are on the crystal's structure and ground state.", "In a wide-gap oxide of Ti, V, Nb, Ta, Mo or W, the gap in r²SCAN is typically 0 to 15% below the measured edge of absorption, by our tests."], "caution": "Some of these results are doubtful; see the notes after them.", "structure": {"cell": {"a": 5.561, "b": 7.418, "c": 10.814, "alpha": 72.61, "beta": 75.07, "gamma": 68}, "sites": [["Ba", "1a", 0, 0, 0], ["Ba", "1a", 0.0032, 0.5022, 0.4957], ["Ba", "1a", 0.7504, 0.6244, 0.8725], ["Sr", "1a", 0.7507, 0.1268, 0.3742], ["Mo", "1a", 0.2505, 0.3705, 0.1279], ["Mo", "1a", 0.2509, 0.8815, 0.6182], ["Mo", "1a", 0.5009, 0.755, 0.2526], ["Mo", "1a", 0.5023, 0.2474, 0.743], ["O", "1a", 0.0366, 0.1095, 0.5401], ["O", "1a", 0.0513, 0.6073, 0.0522], ["O", "1a", 0.081, 0.1981, 0.1547], ["O", "1a", 0.1098, 0.6926, 0.6445], ["O", "1a", 0.1848, 0.8163, 0.3503], ["O", "1a", 0.19, 0.3037, 0.8444], ["O", "1a", 0.2941, 0.8854, 0.774], ["O", "1a", 0.3152, 0.3676, 0.2806], ["O", "1a", 0.461, 0.7572, 0.0948], ["O", "1a", 0.4605, 0.2431, 0.5867], ["O", "1a", 0.5539, 0.3141, 0.0201], ["O", "1a", 0.5649, 0.8333, 0.5175], ["O", "1a", 0.6545, 0.4285, 0.7215], ["O", "1a", 0.6596, 0.9318, 0.2333], ["O", "1a", 0.6961, 0.5156, 0.3288], ["O", "1a", 0.7055, 0.0152, 0.8218]], "relaxed_in": "r²SCAN", "starting_structure": "a calculated one from the Materials Project"}, "values": {"infrared_active_lines": 69, "strongest_line_cm-1": 814, "its_intensity_km_per_mol": 3170, "total_intensity_km_per_mol": 15590, "highest_polar_longitudinal_frequency_cm-1": 915, "lines": [{"frequency_cm-1": 60, "symmetry": "A", "relative_intensity": 0, "raman_active": true, "kinetic_energy": "Ba 41%, Mo 30%, O 21%"}, {"frequency_cm-1": 70, "symmetry": "A", "relative_intensity": 0, "raman_active": true, "kinetic_energy": "Mo 37%, Ba 33%, O 29%", "motion": "shifts MoO₄ groups"}, {"frequency_cm-1": 75, "symmetry": "A", "relative_intensity": 0, "raman_active": true, "kinetic_energy": "Ba 55%, Mo 21%, O 21%"}, {"frequency_cm-1": 77, "symmetry": "A", "relative_intensity": 0, "raman_active": true, "kinetic_energy": "Ba 43%, Mo 34%, O 21%"}, {"frequency_cm-1": 82, "symmetry": "A", "relative_intensity": 0, "raman_active": true, "kinetic_energy": "Mo 40%, Ba 34%, O 22%", "motion": "shifts MoO₄ groups"}, {"frequency_cm-1": 83, "symmetry": "A", "relative_intensity": 0, "raman_active": true, "kinetic_energy": "Ba 53%, Mo 25%, O 21%"}, {"frequency_cm-1": 88, "symmetry": "A", "relative_intensity": 0, "raman_active": true, "kinetic_energy": "Ba 50%, O 22%"}, {"frequency_cm-1": 89, "symmetry": "A", "relative_intensity": 0, "raman_active": true, "kinetic_energy": "Ba 36%, O 28%, Mo 23%"}, {"frequency_cm-1": 101, "symmetry": "A", "relative_intensity": 4, "raman_active": true, "kinetic_energy": "O 46%, Ba 27%, Mo 20%"}, {"frequency_cm-1": 104, "symmetry": "A", "relative_intensity": 6, "raman_active": true, "kinetic_energy": "O 50%, Mo 19%, Ba 19%"}, {"frequency_cm-1": 107, "symmetry": "A", "relative_intensity": 0, "raman_active": true, "kinetic_energy": "Mo 40%, O 39%, Ba 18%", "motion": "shifts MoO₄ groups"}, {"frequency_cm-1": 108, "symmetry": "A", "relative_intensity": 3, "raman_active": true, "kinetic_energy": "O 37%, Mo 32%, Ba 26%"}, {"frequency_cm-1": 112, "symmetry": "A", "relative_intensity": 2, "raman_active": true, "kinetic_energy": "O 29%, Ba 27%, Mo 25%"}, {"frequency_cm-1": 117, "symmetry": "A", "relative_intensity": 0, "raman_active": true, "kinetic_energy": "Mo 39%, O 32%, Ba 27%", "motion": "shifts MoO₄ groups"}, {"frequency_cm-1": 121, "symmetry": "A", "relative_intensity": 1, "raman_active": true, "kinetic_energy": "Mo 37%, O 34%, Ba 19%", "motion": "shifts MoO₄ groups"}, {"frequency_cm-1": 123, "symmetry": "A", "relative_intensity": 2, "raman_active": true, "kinetic_energy": "Sr 42%, O 27%, Mo 22%"}, {"frequency_cm-1": 124, "symmetry": "A", "relative_intensity": 2, "raman_active": true, "kinetic_energy": "Mo 44%, O 29%, Ba 19%", "motion": "shifts MoO₄ groups"}, {"frequency_cm-1": 130, "symmetry": "A", "relative_intensity": 9, "raman_active": true, "kinetic_energy": "Ba 44%, Mo 26%"}, {"frequency_cm-1": 137, "symmetry": "A", "relative_intensity": 0, "raman_active": true, "kinetic_energy": "Ba 35%, Sr 25%, O 20%"}, {"frequency_cm-1": 138, "symmetry": "A", "relative_intensity": 2, "raman_active": true, "kinetic_energy": "Ba 52%, Sr 18%, Mo 16%"}, {"frequency_cm-1": 141, "symmetry": "A", "relative_intensity": 0, "raman_active": true, "kinetic_energy": "Ba 46%, Sr 27%"}, {"frequency_cm-1": 147, "symmetry": "A", "relative_intensity": 8, "raman_active": true, "kinetic_energy": "O 52%, Ba 19%, Mo 19%"}, {"frequency_cm-1": 148, "symmetry": "A", "relative_intensity": 8, "raman_active": true, "kinetic_energy": "O 47%, Mo 20%, Ba 18%"}, {"frequency_cm-1": 153, "symmetry": "A", "relative_intensity": 0, "raman_active": true, "kinetic_energy": "O 85%", "motion": "turns MoO₄ groups"}, {"frequency_cm-1": 160, "symmetry": "A", "relative_intensity": 0, "raman_active": true, "kinetic_energy": "O 82%", "motion": "turns MoO₄ groups"}, {"frequency_cm-1": 163, "symmetry": "A", "relative_intensity": 0, "raman_active": true, "kinetic_energy": "O 93%", "motion": "turns MoO₄ groups"}, {"frequency_cm-1": 177, "symmetry": "A", "relative_intensity": 0, "raman_active": true, "kinetic_energy": "O 90%", "motion": "turns MoO₄ groups"}, {"frequency_cm-1": 181, "symmetry": "A", "relative_intensity": 0, "raman_active": true, "kinetic_energy": "O 86%", "motion": "turns MoO₄ groups"}, {"frequency_cm-1": 191, "symmetry": "A", "relative_intensity": 0, "raman_active": true, "kinetic_energy": "O 88%", "motion": "turns MoO₄ groups"}, {"frequency_cm-1": 202, "symmetry": "A", "relative_intensity": 0, "raman_active": true, "kinetic_energy": "O 84%", "motion": "turns MoO₄ groups"}, {"frequency_cm-1": 205, "symmetry": "A", "relative_intensity": 0, "raman_active": true, "kinetic_energy": "O 84%", "motion": "turns MoO₄ groups"}, {"frequency_cm-1": 211, "symmetry": "A", "relative_intensity": 0, "raman_active": true, "kinetic_energy": "O 99%", "motion": "turns MoO₄ groups"}, {"frequency_cm-1": 216, "symmetry": "A", "relative_intensity": 0, "raman_active": true, "kinetic_energy": "O 88%", "motion": "turns MoO₄ groups"}, {"frequency_cm-1": 278, "symmetry": "A", "relative_intensity": 12, "raman_active": true, "kinetic_energy": "O 86%", "motion": "bends MoO₄ groups"}, {"frequency_cm-1": 288, "symmetry": "A", "relative_intensity": 0, "raman_active": true, "kinetic_energy": "O 86%", "motion": "bends MoO₄ groups"}, {"frequency_cm-1": 314, "symmetry": "A", "relative_intensity": 0, "raman_active": true, "kinetic_energy": "O 96%", "motion": "bends MoO₄ groups"}, {"frequency_cm-1": 315, "symmetry": "A", "relative_intensity": 6, "raman_active": true, "kinetic_energy": "O 85%, Mo 15%", "motion": "bends MoO₄ groups"}, {"frequency_cm-1": 318, "symmetry": "A", "relative_intensity": 8, "raman_active": true, "kinetic_energy": "O 84%, Mo 16%", "motion": "bends MoO₄ groups"}, {"frequency_cm-1": 320, "symmetry": "A", "relative_intensity": 2, "raman_active": true, "kinetic_energy": "O 91%", "motion": "bends MoO₄ groups"}, {"frequency_cm-1": 323, "symmetry": "A", "relative_intensity": 0, "raman_active": true, "kinetic_energy": "O 96%", "motion": "bends MoO₄ groups"}, {"frequency_cm-1": 325, "symmetry": "A", "relative_intensity": 0, "raman_active": true, "kinetic_energy": "O 97%", "motion": "bends MoO₄ groups"}, {"frequency_cm-1": 330, "symmetry": "A", "relative_intensity": 0, "raman_active": true, "kinetic_energy": "O 95%", "motion": "bends MoO₄ groups"}, {"frequency_cm-1": 336, "symmetry": "A", "relative_intensity": 0, "raman_active": true, "kinetic_energy": "O 94%", "motion": "bends MoO₄ groups"}, {"frequency_cm-1": 340, "symmetry": "A", "relative_intensity": 0, "raman_active": true, "kinetic_energy": "O 95%", "motion": "bends MoO₄ groups"}, {"frequency_cm-1": 353, "symmetry": "A", "relative_intensity": 0, "raman_active": true, "kinetic_energy": "O 93%", "motion": "bends MoO₄ groups"}, {"frequency_cm-1": 362, "symmetry": "A", "relative_intensity": 0, "raman_active": true, "kinetic_energy": "O 90%", "motion": "bends MoO₄ groups"}, {"frequency_cm-1": 364, "symmetry": "A", "relative_intensity": 0, "raman_active": true, "kinetic_energy": "O 89%", "motion": "bends MoO₄ groups"}, {"frequency_cm-1": 367, "symmetry": "A", "relative_intensity": 0, "raman_active": true, "kinetic_energy": "O 91%", "motion": "bends MoO₄ groups"}, {"frequency_cm-1": 368, "symmetry": "A", "relative_intensity": 0, "raman_active": true, "kinetic_energy": "O 98%", "motion": "bends MoO₄ groups"}, {"frequency_cm-1": 373, "symmetry": "A", "relative_intensity": 0, "raman_active": true, "kinetic_energy": "O 91%", "motion": "bends MoO₄ groups"}, {"frequency_cm-1": 376, "symmetry": "A", "relative_intensity": 0, "raman_active": true, "kinetic_energy": "O 91%", "motion": "bends MoO₄ groups"}, {"frequency_cm-1": 379, "symmetry": "A", "relative_intensity": 5, "raman_active": true, "kinetic_energy": "O 97%", "motion": "bends MoO₄ groups"}, {"frequency_cm-1": 380, "symmetry": "A", "relative_intensity": 0, "raman_active": true, "kinetic_energy": "O 99%", "motion": "bends MoO₄ groups"}, {"frequency_cm-1": 796, "symmetry": "A", "relative_intensity": 2, "raman_active": true, "kinetic_energy": "O 78%, Mo 22%", "motion": "stretches Mo–O antisymmetrically"}, {"frequency_cm-1": 798, "symmetry": "A", "relative_intensity": 2, "raman_active": true, "kinetic_energy": "O 78%, Mo 22%", "motion": "stretches Mo–O antisymmetrically"}, {"frequency_cm-1": 800, "symmetry": "A", "relative_intensity": 78, "raman_active": true, "kinetic_energy": "O 80%, Mo 20%", "motion": "stretches Mo–O antisymmetrically"}, {"frequency_cm-1": 800, "symmetry": "A", "relative_intensity": 56, "raman_active": true, "kinetic_energy": "O 80%, Mo 20%", "motion": "stretches Mo–O antisymmetrically"}, {"frequency_cm-1": 802, "symmetry": "A", "relative_intensity": 6, "raman_active": true, "kinetic_energy": "O 78%, Mo 22%", "motion": "stretches Mo–O antisymmetrically"}, {"frequency_cm-1": 812, "symmetry": "A", "relative_intensity": 34, "raman_active": true, "kinetic_energy": "O 79%, Mo 21%", "motion": "stretches Mo–O antisymmetrically"}, {"frequency_cm-1": 813, "symmetry": "A", "relative_intensity": 92, "raman_active": true, "kinetic_energy": "O 78%, Mo 22%", "motion": "stretches Mo–O antisymmetrically"}, {"frequency_cm-1": 814, "symmetry": "A", "relative_intensity": 100, "raman_active": true, "kinetic_energy": "O 78%, Mo 22%", "motion": "stretches Mo–O antisymmetrically"}, {"frequency_cm-1": 818, "symmetry": "A", "relative_intensity": 32, "raman_active": true, "kinetic_energy": "O 78%, Mo 22%", "motion": "stretches Mo–O antisymmetrically"}, {"frequency_cm-1": 836, "symmetry": "A", "relative_intensity": 0, "raman_active": true, "kinetic_energy": "O 79%, Mo 21%", "motion": "stretches Mo–O antisymmetrically"}, {"frequency_cm-1": 844, "symmetry": "A", "relative_intensity": 0, "raman_active": true, "kinetic_energy": "O 78%, Mo 22%", "motion": "stretches Mo–O antisymmetrically"}, {"frequency_cm-1": 901, "symmetry": "A", "relative_intensity": 0, "raman_active": true, "kinetic_energy": "O 94%", "motion": "stretches Mo–O"}, {"frequency_cm-1": 903, "symmetry": "A", "relative_intensity": 0, "raman_active": true, "kinetic_energy": "O 94%", "motion": "stretches Mo–O"}, {"frequency_cm-1": 906, "symmetry": "A", "relative_intensity": 0, "raman_active": true, "kinetic_energy": "O 98%", "motion": "stretches Mo–O symmetrically"}, {"frequency_cm-1": 907, "symmetry": "A", "relative_intensity": 0, "raman_active": true, "kinetic_energy": "O 95%", "motion": "stretches Mo–O"}, {"frequency_cm-1": 911, "symmetry": "A", "relative_intensity": 0, "raman_active": true, "kinetic_energy": "O 98%", "motion": "stretches Mo–O symmetrically"}]}, "ground_state": {"method": "r²SCAN", "program": "dft", "energy_above_hull_meV_per_atom": 5, "magnetic_order": "none"}, "notes_on_the_results": {"notes": ["The second strongest line, at 813 cm⁻¹, is 92% as strong as the strongest, so a small error could make them change places.", "The Born charges, as means over directions and each element's atoms, are 3.04 for Ba, 2.91 for Sr, 4.09 for Mo and −1.77 for O. A line's dipole needn't follow from the mean Born charges, since their principal values run from −3.38 to −0.84 for O."]}, "run_times": {"this_property": ["r²SCAN DFPT Γ-point phonons, permittivity and Born charges with their ground state (24 atoms, 24 k-points, further k-points of its own for the field's response): 73 s on 16 vCPUs (AMD EPYC)."]}}